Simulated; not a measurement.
{"formula": "LiTlInI3", "space_group": "P2_1/m", "property": "Bader charges", "method": {"name": "r²SCAN+rVV10, with Bader's analysis of the density", "program": "our DFT code", "known_error": "In our tests on over 100 crystals, our DFT code's and VASP's mean charges of an element differed by 0.01 e in the median, and by about 0.3 e at most, in perchlorates, where our DFT code's match a calculation with all the electrons."}, "notes": ["Sites are numbered by element in the order of the structure's list, and are given only where an element's atoms differ by 0.05 e or more.", "A Bader charge is not an oxidation state: in a salt it's usually smaller, and in an alloy it also counts how the atoms share the space.", "Our own script averages the atoms' charges, and gives any maximum of the density on a bond between two like atoms of a non-metal or metalloid to those atoms.", "The values leave out spin–orbit coupling.", "The remaining notes are on the crystal's structure and ground state.", "Without spin–orbit coupling, the gap in r²SCAN+rVV10 of a halide of Tl or Pb is typically about 10% too narrow.", "With spin–orbit coupling a gap in r²SCAN+rVV10 is usually too narrow, so it needn't be nearer the real one than the gap without."], "values": {"mean_charges_e": {"Li": 0.89, "Tl": 0.6, "In": 0.63, "I": -0.71}, "charges_of_unlike_sites_e": {"I1": -0.69, "I2": -0.59, "I3": -0.84}, "mean_basin_volumes_Å3": {"Li": 4.1, "Tl": 32.8, "In": 33.7, "I": 50.5}}, "structure": {"cell": {"a": 10.054, "b": 4.628, "c": 10.349, "beta": 92.88}, "sites": [["Li", "2e", 0.0894, 0.25, 0.0925], ["Tl", "2e", 0.1434, 0.25, 0.694], ["In", "2e", 0.6257, 0.25, 0.6845], ["I", "2e", 0.1204, 0.25, 0.3566], ["I", "2e", 0.6198, 0.25, 0.3749], ["I", "2e", 0.8191, 0.25, 0.0196]], "relaxed_in": "r²SCAN+rVV10", "starting_structure": "a calculated one from the Alexandria database"}, "ground_state": {"method": "r²SCAN+rVV10", "program": "our DFT code", "energy_above_hull_meV_per_atom": 49, "magnetic_order": "none"}, "notes_on_the_results": {"notes": ["The basins leave out 8% of the cell, where the density is under 0.001 electrons per bohr³."]}, "run_times": {"this_property": ["Our DFT code, r²SCAN+rVV10 single point with Bader charges (12 atoms, 84 k-points): 16 s on 16 vCPUs (Intel Xeon)."]}}